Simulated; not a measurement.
{"material": "Ag(001) on YTaO₄(010) (M′-fergusonite structure)", "family": "metal films on oxides and halides", "design": {"metal": "Ag(001)", "substrate": "YTaO4(010)"}, "interface": "Ag(001) on YTaO₄(010) (M′-fergusonite structure)", "metal_structure": "fcc", "model": "A clean film on a clean face, at 0 K. It is strained to a common cell with at least six of its atoms to a layer, and never to a smaller one or a multiple of that, even where the two lattices match, so it usually meets the face at many different sites. The work of adhesion is the work to part them, or twice the metal's surface energy if that is less. The contact angle follows from it by the Young–Dupré equation.", "method": "r²SCAN+rVV10 with PAW at 450 eV, in the DFT code. The learned potential PET-MAD searched for the face's reconstruction and the film's placing, and DFT relaxed the lowest that it found, with the ceramic's lower half held and the film's outer layers rigid. There is no dipole correction. Each material's crystal and surface energy, and an insulator's band edges, were calculated once beforehand, and aren't among this design's timed runs.", "check_against_measurements": {"summary": "The work of adhesion was compared with published wetting, mostly read at second hand (Harding 1970, Ogino 1973, Li 1992, Gladkikh 2015, and others). Nearly all is of liquid drops, whose works were divided by 0.78, the median ratio of the liquids' measured tensions to the calculated surface energies. On 46 pairs, changes were 0.73 J/m² off, against 0.84 for predicting none, but changes of substrate alone were no better than predicting none, and Fe, Co and Ni on silica came out about 1 J/m² too low. So the least change is supported only for a change of metal. A single contact angle, fitted to all pairs, does better, at 0.60. Pairs that reacted in the laboratory were left out, though some are allowed here, such as Ti on MgO. The angle was not scored, and the height and the barrier are unchecked. Three pairs that were found later, on Y₂O₃ and BaTiO₃, were missed by 0.4 to 0.6 J/m², and leave those figures nearly as they are. Only 16 of the listed crystals were compared, so the rest are unchecked, as are films of Sb, Bi and compounds.", "properties": {"work of adhesion": {"bar": "missed, with an error in a change of 0.73 J/m² where at most 0.45 was allowed, and 73% of signs right where 80% were needed", "least_change_taken_as_resolved": "0.8 J/m²"}}, "failed": {"a work of adhesion's change between two substrates": "an error in a change of 0.68 J/m², against a bar of 0.45 and 0.60 for predicting no change"}}, "known_limit": "The work to part is the strained film's, while the metal's surface energy is the unstrained one. The contact angle, the cap on the work of adhesion and any interface energy therefore mix the two, and may be biased where the strain changes the film's area by over 5%, as it does in this cell. The size of that bias wasn't calculated.", "warnings": ["A barrier below about 1 eV may be no barrier at all, since r²SCAN's Fermi level stops near its own conduction edge, which lies up to 0.8 eV below HSE06's.", "There is no Hubbard U, and no spin unless the metal is a magnet, so electrons that pass to the oxide's cations are poorly described."], "work_of_adhesion_J_per_m2": 0.55, "work_to_part_J_per_m2": 0.55, "work_to_part_before_sides_relax_J_per_m2": 0.59, "work_to_part_by_PET_MAD_J_per_m2": 0.38, "given_back_as_sides_relax_J_per_m2": {"film": 0.01, "ceramic": 0.03}, "contact_angle_degrees": 125, "metal_surface_energy_J_per_m2": 1.29, "ceramic_surface_energy_mean_of_both_faces_J_per_m2": 1.03, "first_layer_above_highest_ceramic_atom_angstrom": 2.32, "first_layer_to_nearest_ceramic_atom": {"Ag–O": {"least_angstrom": 2.42, "mean_angstrom": 2.79, "film_atoms": 12, "film_atoms_near_the_least": 7, "near_means_within_angstrom": 0.35}, "Ag–Y": {"least_angstrom": 3.28, "mean_angstrom": 3.81, "film_atoms": 12, "film_atoms_near_the_least": 5, "near_means_within_angstrom": 0.35}, "Ag–Ta": {"least_angstrom": 3.64, "mean_angstrom": 4.09, "film_atoms": 12, "film_atoms_near_the_least": 5, "near_means_within_angstrom": 0.35}}, "in_the_top_angstrom_of_a_cell_of_the_bare_face": "2 O and 1 Y", "area_angstrom2": 107.3, "film_principal_strains": [0.0578, 0.0181], "angle_as_laid_between_film_shortest_in_plane_bond_and_face_shortest_repeat_degrees": 26.0, "k_mesh": [3, 3, 1], "electron_barrier_with_HSE06_edges_eV": 0.97, "ceramic_HSE06_gap_on_its_mesh_eV": 5.75, "barrier_range_over_the_middle_atoms_eV": 0.21, "barrier_definition": "The bulk's HSE06 conduction edge, lined up on the electrostatic potential at the slab's middle atoms, less the slab's r²SCAN+rVV10 Fermi level. The range is the span of those atoms' line-ups. That span is between single sites of a thin, relaxed slab, and isn't the mean's error. In 173 test designs the innermost atoms alone moved the mean by at most about 0.25 eV.", "bulk_HSE06_and_r2SCAN_edges_seconds_on_16_CPUs": 59, "crystals": ["YTaO₄ is indexed in P2/c, with a = 5.103 Å, b = 5.430 Å, c = 5.291 Å, β = 96.4°, as DFT relaxed it. It started from the Crystallography Open Database's entry 1535553, which PET-MAD relaxed first."], "structure_relaxed_by_PET_MAD": {"cell_angstrom": [[-10.582, 0.0, 0.0], [-4.148, -10.141, 0.0], [0.0, 0.0, 29.354]], "elements": ["O", "O", "O", "O", "O", "O", "O", "O", "Y", "Y", "Y", "Y", "Ta", "Ta", "Ta", "Ta", "O", "O", "O", "O", "O", "O", "O", "O", "O", "O", "O", "O", "O", "O", "O", "O", "Ta", "Ta", "Ta", "Ta", "Y", "Y", "Y", "Y", "O", "O", "O", "O", "O", "O", "O", "O", "O", "O", "O", "O", "O", "O", "O", "O", "Y", "Y", "Y", "Y", "Ta", "Ta", "Ta", "Ta", "O", "O", "O", "O", "O", "O", "O", "O", "O", "O", "O", "O", "O", "O", "O", "O", "Ta", "Ta", "Ta", "Ta", "Y", "Y", "Y", "Y", "O", "O", "O", "O", "O", "O", "O", "O", "Ag", "Ag", "Ag", "Ag", "Ag", "Ag", "Ag", "Ag", "Ag", "Ag", "Ag", "Ag", "Ag", "Ag", "Ag", "Ag", "Ag", "Ag", "Ag", "Ag", "Ag", "Ag", "Ag", "Ag", "Ag", "Ag", "Ag", "Ag", "Ag", "Ag", "Ag", "Ag", "Ag", "Ag", "Ag", "Ag", "Ag", "Ag", "Ag", "Ag", "Ag", "Ag", "Ag", "Ag", "Ag", "Ag", "Ag", "Ag"], "positions_angstrom": [[-7.297, -3.627, 5.5], [-2.006, -3.627, 5.5], [-6.726, -8.698, 5.5], [-12.017, -8.698, 5.5], [-5.359, -1.444, 5.5], [-10.65, -1.444, 5.5], [-4.788, -6.514, 5.5], [-10.079, -6.514, 5.5], [-8.688, -5.071, 6.436], [-3.397, -5.071, 6.436], [-3.968, -0.0, 6.436], [-9.26, -0.0, 6.436], [-6.328, -2.536, 6.614], [-1.037, -2.536, 6.614], [-5.757, -7.606, 6.614], [-11.048, -7.606, 6.614], [-4.936, -3.753, 7.355], [-10.227, -3.753, 7.355], [-4.365, -8.824, 7.355], [-9.656, -8.824, 7.355], [-7.72, -1.318, 7.354], [-2.429, -1.318, 7.354], [-7.149, -6.388, 7.354], [-12.44, -6.388, 7.354], [-10.383, -1.368, 8.155], [-5.092, -1.368, 8.155], [-9.812, -6.439, 8.155], [-4.52, -6.439, 8.155], [-7.564, -3.702, 8.156], [-2.273, -3.702, 8.156], [-6.993, -8.773, 8.156], [-12.284, -8.773, 8.156], [-8.974, -2.535, 8.85], [-3.683, -2.535, 8.85], [-8.402, -7.606, 8.85], [-3.111, -7.606, 8.85], [-6.042, -5.071, 9.198], [-11.334, -5.071, 9.198], [-1.323, -0.0, 9.198], [-6.614, -0.0, 9.198], [-8.311, -1.277, 10.042], [-3.02, -1.277, 10.042], [-7.74, -6.348, 10.042], [-13.031, -6.348, 10.042], [-9.636, -3.794, 10.042], [-4.345, -3.794, 10.042], [-9.065, -8.864, 10.042], [-3.774, -8.864, 10.042], [-7.0, -3.8, 11.025], [-1.713, -3.808, 11.01], [-6.431, -8.864, 10.993], [-11.723, -8.867, 11.009], [-5.652, -1.276, 11.011], [-10.948, -1.28, 10.995], [-5.083, -6.337, 11.004], [-10.373, -6.344, 11.02], [-8.687, -5.071, 11.772], [-3.397, -5.074, 11.77], [-3.966, 0.003, 11.761], [-9.259, -0.008, 11.76], [-6.322, -2.532, 12.179], [-11.613, -2.541, 12.162], [-5.76, -7.603, 12.158], [-11.05, -7.61, 12.174], [-4.903, -3.696, 12.907], [-10.201, -3.704, 12.884], [-4.34, -8.764, 12.873], [-9.634, -8.765, 12.894], [-7.737, -1.375, 12.893], [-2.456, -1.388, 12.882], [-7.172, -6.439, 12.889], [-12.465, -6.448, 12.905], [-10.359, -1.314, 13.655], [-5.072, -1.316, 13.698], [-9.779, -6.382, 13.723], [-4.497, -6.387, 13.694], [-7.582, -3.753, 13.729], [-2.291, -3.758, 13.715], [-7.016, -8.835, 13.653], [-12.307, -8.833, 13.696], [-8.983, -2.532, 14.387], [-3.679, -2.534, 14.387], [-8.38, -7.605, 14.378], [-13.701, -7.619, 14.379], [-6.028, -5.066, 14.617], [-11.337, -5.079, 14.619], [-1.321, -0.006, 14.55], [-6.614, 0.001, 14.604], [-8.08, -1.403, 15.551], [-2.743, -1.412, 15.54], [-7.362, -6.588, 15.552], [-12.755, -6.549, 15.565], [-9.972, -3.586, 15.543], [-4.623, -3.607, 15.58], [-9.303, -8.72, 15.544], [-4.078, -8.718, 15.536], [-10.202, -5.883, 17.973], [-7.774, -4.222, 17.928], [-5.368, -2.514, 17.858], [-11.073, -10.142, 17.994], [-8.649, -8.472, 17.899], [-6.176, -6.723, 17.869], [-3.709, -5.056, 17.84], [-11.804, -3.405, 17.921], [-9.379, -1.645, 17.884], [-6.98, -10.97, 17.866], [-4.552, -9.26, 17.874], [-12.592, -7.604, 17.876], [-12.287, -5.483, 19.819], [-9.791, -3.759, 19.847], [-7.341, -2.115, 19.834], [-13.131, -9.676, 19.824], [-10.638, -8.016, 19.851], [-8.166, -6.356, 19.84], [-5.711, -4.64, 19.805], [-3.285, -2.946, 19.795], [-0.823, -1.233, 19.798], [-8.992, -10.584, 19.816], [-6.58, -8.863, 19.787], [-4.126, -7.155, 19.781], [-10.217, -5.904, 21.817], [-7.762, -4.214, 21.817], [-5.307, -2.524, 21.817], [-11.063, -10.13, 21.817], [-8.608, -8.44, 21.817], [-6.153, -6.749, 21.817], [-3.698, -5.059, 21.817], [-11.825, -3.369, 21.817], [-9.37, -1.679, 21.817], [-7.0, -10.975, 21.817], [-4.544, -9.285, 21.817], [-12.672, -7.594, 21.817], [-12.249, -5.482, 23.854], [-9.794, -3.792, 23.854], [-7.338, -2.101, 23.854], [-13.095, -9.707, 23.854], [-10.64, -8.017, 23.854], [-8.185, -6.327, 23.854], [-5.73, -4.637, 23.854], [-3.275, -2.946, 23.854], [-0.82, -1.256, 23.854], [-9.032, -10.552, 23.854], [-6.576, -8.862, 23.854], [-4.121, -7.172, 23.854]]}, "structure_relaxed_by_DFT": {"cell_angstrom": [[-10.582, 0.0, 0.0], [-4.148, -10.141, 0.0], [0.0, 0.0, 29.354]], "elements": ["O", "O", "O", "O", "O", "O", "O", "O", "Y", "Y", "Y", "Y", "Ta", "Ta", "Ta", "Ta", "O", "O", "O", "O", "O", "O", "O", "O", "O", "O", "O", "O", "O", "O", "O", "O", "Ta", "Ta", "Ta", "Ta", "Y", "Y", "Y", "Y", "O", "O", "O", "O", "O", "O", "O", "O", "O", "O", "O", "O", "O", "O", "O", "O", "Y", "Y", "Y", "Y", "Ta", "Ta", "Ta", "Ta", "O", "O", "O", "O", "O", "O", "O", "O", "O", "O", "O", "O", "O", "O", "O", "O", "Ta", "Ta", "Ta", "Ta", "Y", "Y", "Y", "Y", "O", "O", "O", "O", "O", "O", "O", "O", "Ag", "Ag", "Ag", "Ag", "Ag", "Ag", "Ag", "Ag", "Ag", "Ag", "Ag", "Ag", "Ag", "Ag", "Ag", "Ag", "Ag", "Ag", "Ag", "Ag", "Ag", "Ag", "Ag", "Ag", "Ag", "Ag", "Ag", "Ag", "Ag", "Ag", "Ag", "Ag", "Ag", "Ag", "Ag", "Ag", "Ag", "Ag", "Ag", "Ag", "Ag", "Ag", "Ag", "Ag", "Ag", "Ag", "Ag", "Ag"], "positions_angstrom": [[-7.297, -3.627, 5.5], [-2.006, -3.627, 5.5], [-6.726, -8.698, 5.5], [-12.017, -8.698, 5.5], [-5.359, -1.444, 5.5], [-10.65, -1.444, 5.5], [-4.788, -6.514, 5.5], [-10.079, -6.514, 5.5], [-8.688, -5.071, 6.436], [-3.397, -5.071, 6.436], [-3.968, -0.0, 6.436], [-9.26, -0.0, 6.436], [-6.328, -2.536, 6.614], [-1.037, -2.536, 6.614], [-5.757, -7.606, 6.614], [-11.048, -7.606, 6.614], [-4.936, -3.753, 7.355], [-10.227, -3.753, 7.355], [-4.365, -8.824, 7.355], [-9.656, -8.824, 7.355], [-7.72, -1.318, 7.354], [-2.429, -1.318, 7.354], [-7.149, -6.388, 7.354], [-12.44, -6.388, 7.354], [-10.383, -1.368, 8.155], [-5.092, -1.368, 8.155], [-9.812, -6.439, 8.155], [-4.52, -6.439, 8.155], [-7.564, -3.702, 8.156], [-2.273, -3.702, 8.156], [-6.993, -8.773, 8.156], [-12.284, -8.773, 8.156], [-8.974, -2.535, 8.85], [-3.683, -2.535, 8.85], [-8.402, -7.606, 8.85], [-3.111, -7.606, 8.85], [-6.042, -5.071, 9.198], [-11.334, -5.071, 9.198], [-1.323, -0.0, 9.198], [-6.614, -0.0, 9.198], [-8.311, -1.277, 10.042], [-3.02, -1.277, 10.042], [-7.74, -6.348, 10.042], [-13.031, -6.348, 10.042], [-9.636, -3.794, 10.042], [-4.345, -3.794, 10.042], [-9.065, -8.864, 10.042], [-3.774, -8.864, 10.042], [-7.0, -3.797, 10.986], [-1.712, -3.803, 10.977], [-6.432, -8.865, 10.964], [-11.724, -8.865, 10.98], [-5.653, -1.274, 10.98], [-10.946, -1.278, 10.97], [-5.081, -6.341, 10.97], [-10.375, -6.344, 10.986], [-8.689, -5.068, 11.798], [-3.396, -5.073, 11.797], [-3.968, 0.003, 11.792], [-9.26, -0.006, 11.793], [-6.326, -2.533, 12.169], [-11.616, -2.54, 12.158], [-5.76, -7.604, 12.151], [-11.05, -7.608, 12.169], [-4.893, -3.691, 12.856], [-10.186, -3.692, 12.838], [-4.33, -8.761, 12.832], [-9.62, -8.758, 12.846], [-7.756, -1.381, 12.844], [-2.47, -1.387, 12.839], [-7.188, -6.448, 12.836], [-12.48, -6.452, 12.858], [-10.394, -1.317, 13.638], [-5.103, -1.321, 13.665], [-9.814, -6.384, 13.68], [-4.53, -6.387, 13.649], [-7.554, -3.753, 13.676], [-2.264, -3.756, 13.667], [-6.988, -8.83, 13.626], [-12.28, -8.827, 13.664], [-8.983, -2.537, 14.346], [-3.681, -2.538, 14.345], [-8.386, -7.602, 14.337], [-13.705, -7.612, 14.339], [-6.03, -5.065, 14.656], [-11.342, -5.08, 14.674], [-1.328, -0.004, 14.609], [-6.616, -0.001, 14.656], [-8.092, -1.417, 15.501], [-2.758, -1.429, 15.493], [-7.399, -6.567, 15.497], [-12.796, -6.53, 15.52], [-9.932, -3.606, 15.498], [-4.597, -3.619, 15.526], [-9.287, -8.716, 15.493], [-4.069, -8.701, 15.487], [-10.217, -5.881, 17.896], [-7.759, -4.22, 17.868], [-5.378, -2.49, 17.82], [-11.067, -10.131, 17.924], [-8.638, -8.464, 17.866], [-6.146, -6.713, 17.815], [-3.7, -5.059, 17.792], [-11.811, -3.407, 17.846], [-9.393, -1.635, 17.853], [-6.982, -10.945, 17.833], [-4.57, -9.288, 17.832], [-12.585, -7.618, 17.841], [-12.282, -5.47, 19.749], [-9.788, -3.769, 19.768], [-7.35, -2.112, 19.768], [-13.121, -9.676, 19.76], [-10.636, -8.008, 19.784], [-8.178, -6.342, 19.759], [-5.711, -4.638, 19.733], [-3.282, -2.943, 19.721], [-0.828, -1.249, 19.738], [-9.006, -10.582, 19.753], [-6.579, -8.848, 19.728], [-4.121, -7.159, 19.715], [-10.22, -5.901, 21.691], [-7.765, -4.211, 21.691], [-5.31, -2.52, 21.691], [-11.067, -10.126, 21.691], [-8.612, -8.436, 21.691], [-6.157, -6.746, 21.691], [-3.702, -5.056, 21.691], [-11.829, -3.366, 21.691], [-9.374, -1.675, 21.691], [-7.003, -10.971, 21.691], [-4.548, -9.281, 21.691], [-12.675, -7.591, 21.691], [-12.252, -5.478, 23.729], [-9.797, -3.788, 23.729], [-7.342, -2.098, 23.729], [-13.099, -9.704, 23.729], [-10.644, -8.014, 23.729], [-8.188, -6.323, 23.729], [-5.734, -4.633, 23.729], [-3.278, -2.943, 23.729], [-0.823, -1.253, 23.729], [-9.035, -10.549, 23.729], [-6.58, -8.859, 23.729], [-4.125, -7.168, 23.729]]}, "run_times": ["search of a film's placings with PET-MAD (144 atoms): 46 s on 16 vCPUs (Intel Xeon).", "r²SCAN+rVV10 relaxation of a slab, 5 runs (48 to 144 atoms): 64 to 405 s each on 16 vCPUs (AMD EPYC, Intel Xeon).", "r²SCAN+rVV10 levels of a slab (144 atoms): 490 s on 16 vCPUs (Intel Xeon)."]}